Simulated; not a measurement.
{"formula": "La2Br2Cl3", "space_group": "C2/m", "property": "relaxed structure and formation energy", "method": {"name": "r²SCAN+rVV10", "program": "dft", "known_error": "On compounds with a large volume per atom in our tests, it missed measured formation enthalpies by 0.06 eV per atom and volumes by 1.7% on average. Its competing phases and elements may have used any of our builds. Put on one zero, their energies agreed within 0.13 meV per atom in nine of ten, but about one magnetic run in fifty ended in another state."}, "notes": ["The hull is built from a list of measured and predicted phases of these elements, in the same method. Most of those were relaxed by a learned potential and then loosely by DFT, which in a few left the potential's cell as it was.", "The states at the Fermi level are averaged over about 0.1 eV.", "A label such as Cl1 counts that element's sites, in the structure's order.", "The formation energy is relative to double hcp La, solid Br₂ and Cl₂ molecules.", "Our list of phases has no other structure of this formula, so none was compared."], "structure": {"cell": {"a": 12.15, "b": 4.093, "c": 8.192, "beta": 112.41}, "sites": [["La", "4i", 0.3333, 0, 0.7929], ["Br", "4i", 0.3502, 0, 0.1916], ["Cl", "2a", 0, 0, 0], ["Cl", "4i", 0.1298, 0, 0.4382]], "relaxed_in": "r²SCAN+rVV10", "before_relaxation": {"source": "a calculated one from the Alexandria database", "space_group": "C2/m", "cell": {"a": 12.77, "b": 4.064, "c": 8.249, "beta": 113.02}, "sites": [["La", "4i", 0.3316, 0, 0.7966], ["Br", "4i", 0.3444, 0, 0.1902], ["Cl", "2a", 0, 0, 0], ["Cl", "4i", 0.1346, 0, 0.4354]]}}, "values": {"formation_energy_eV_per_atom": -2.511, "energy_above_hull_meV_per_atom": 20, "cohesive_energy_eV_per_atom": 4.7, "band_gap_eV": 0.0, "states_at_fermi_level_per_eV_per_atom": 0.18, "unenhanced_sommerfeld_coefficient_mJ_per_K2_per_mol_of_atoms": 0.42, "density_g_per_cm3": 4.8, "volume_Å3_per_atom": 26.9, "magnetic_order": "none", "dimensions_of_bonding": 3, "is_polar": false, "nearest_neighbours_Å": {"La–Cl": 2.92, "La–Br": 3.06}, "neighbours": {"La": "5 Cl (2 at 2.92, 2 at 2.94 and 1 at 3.01 Å) and 4 Br (2 at 3.06, 1 at 3.19 and 1 at 3.80 Å)", "Br": "4 La (2 at 3.06, 1 at 3.19 and 1 at 3.80 Å)", "Cl1": "4 La at 2.92 Å", "Cl2": "3 La (2 at 2.94 and 1 at 3.01 Å)"}, "lowest_mixture_of_other_formulas": [{"formula": "LaCl3", "space_group": "P6_3/m", "share_of_atoms": 0.571, "formation_energy_eV_per_atom": -2.871, "structure_is_from": "the Materials Project"}, {"formula": "La2Br5", "space_group": "P2_1/m", "share_of_atoms": 0.333, "formation_energy_eV_per_atom": -2.213, "structure_is_from": "the Materials Project"}, {"formula": "LaBr", "space_group": "P6_3/mmc", "share_of_atoms": 0.095, "formation_energy_eV_per_atom": -1.605, "structure_is_by_analogy": true}], "energy_above_that_mixture_meV_per_atom": 20}, "notes_on_the_results": {"notes": ["DFT reaches this structure both by itself and after a learned potential has taken the relaxation's first steps. No distortion of lower symmetry was looked for, except any that an order of spins or orbitals brings, so the crystal may be unstable against one.", "Through its 4 Br and 5 Cl, La shares faces with 3 La, edges with 4 La, and corners with 6 La.", "The relaxed crystal is itself among the listed phases, one from Alexandria.", "No lower state came from starting with parallel spins."]}, "run_times": {"relaxation_and_ground_state": ["The learned potential PET-MAD, first guess at the structure, which DFT may not use (7 atoms): 13 s on 4 vCPUs (Intel Xeon).", "r²SCAN+rVV10 single point, 6 runs (7 atoms): from 7 s (108 k-points, light settings) to 19 s (108 k-points, spin-polarised, light settings) on 4 vCPUs (Intel Xeon), summing to 78 s.", "r²SCAN+rVV10 relaxation, 2 runs (7 atoms, 240 k-points, spin-polarised, 9 steps): 20 to 80 s each on 16 vCPUs.", "r²SCAN+rVV10 relaxation, 2 runs (7 atoms): 8 s (240 k-points, 2 steps) and 14 s (100 k-points, 5 steps) on 4 vCPUs (AMD EPYC).", "r²SCAN+rVV10 single point with band energies (7 atoms, 240 k-points, bands at 314 k-points): 31 s on 4 vCPUs (AMD EPYC).", "Together these used 36 vCPU-minutes."]}}